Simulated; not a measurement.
{"formula": "Sc5ZrPd4", "space_group": "P4/mmm", "property": "plasma frequency and Fermi velocity", "method": {"name": "r²SCAN", "program": "The DFT code and BoltzTraP2 26.3.1", "known_error": "In our tests on 28 metals, its plasma frequencies missed the measured ones by 13% in the median and were mostly too high, most of all in the magnets Fe and FeSn, at 1.7 and 2.6 times the measured."}, "notes": ["BoltzTraP2 interpolated the bands from 4746 irreducible k-points. The sums over the Fermi surface are at 300 K, without spin–orbit coupling. The plasma frequency is Drude's, unscreened. All electrons are taken to have one mean free path λ, which isn't calculated. Correlations that make electrons heavier are left out."], "values": {"plasma_frequency_eV": 4.78, "rms_fermi_velocity_1e5_m_per_s": 4.97, "resistivity_times_mean_free_path_1e-16_ohm_m2": 11.4, "lowest_plasma_frequency_eV": 3.07, "highest_plasma_frequency_eV": 5.43, "resistivity_times_mean_free_path_along_best_axis_1e-16_ohm_m2": 9.25, "resistivity_times_mean_free_path_along_worst_axis_1e-16_ohm_m2": 21.5}, "structure": {"cell": {"a": 3.288, "c": 17.605}, "sites": [["Sc", "1a", 0, 0, 0], ["Sc", "2g", 0, 0, 0.1882], ["Sc", "2g", 0, 0, 0.3747], ["Zr", "1d", 0.5, 0.5, 0.5], ["Pd", "2h", 0.5, 0.5, 0.0946], ["Pd", "2h", 0.5, 0.5, 0.2804]], "relaxed_in": "r²SCAN", "starting_structure": "a calculated one from the Alexandria database"}, "ground_state": {"method": "r²SCAN", "program": "dft", "energy_above_hull_meV_per_atom": 27, "magnetic_order": "none"}, "notes_on_the_results": {"notes": ["The plasma frequency is 5.43 eV in the ab plane and 3.07 along c, with a root mean square of 4.78. On their own k-mesh, these sums have 0.67 states per eV and atom at the Fermi level.", "The resistivity times λ is 9.25 × 10⁻¹⁶ Ω m² in the ab plane and 21.5 along c, with a harmonic mean of 11.4."]}, "run_times": {"this_property": ["r²SCAN single point with band energies (10 atoms, 288 k-points, bands at 56 k-points): 19 s on 4 vCPUs (AMD EPYC).", "r²SCAN single point with band energies, 15 runs (10 atoms, 288 k-points): from 9 s (bands at 128 k-points) to 28 s (bands at 949 k-points) on 16 vCPUs, summing to 5.4 min.", "BoltzTraP2, band interpolation and Boltzmann transport, 5 runs (10 atoms, 10 bands): from 5 s (128 irreducible k-points) to 27 s (1,764 irreducible k-points) on 4 vCPUs (AMD EPYC), summing to 54 s.", "BoltzTraP2, band interpolation and Boltzmann transport (10 atoms, 10 bands, 4,746 irreducible k-points): 1.7 min on 32 vCPUs (AMD EPYC).", "Together these used 2.4 vCPU-hours."]}}